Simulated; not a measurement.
{"formula": "Bi3SbTe6", "space_group": "R-3m", "property": "core-level shift in X-ray photoemission", "of": {"line": "Te 3d", "reference": "NiTe₂, in space group 164"}, "method": {"name": "r²SCAN without spin–orbit coupling, with a core electron taken out of one atom in a supercell of 80 atoms, and the valence electrons relaxed (ΔSCF). Our own script subtracts the reference crystal's result", "program": "VASP 6.6.1, with our DFT code and pydefect 0.10.1 for a charged supercell's images", "known_error": "In our tests on 31 lines of mostly covalent crystals with a gap and no oxygen or halogen, it missed the measured shifts by 0.3 eV on average, usually too high, and by about 0.9 in diamond, AlN and ZnS, while in ionic oxides most shifts were about 1 eV too high."}, "notes": ["The hole leaves the supercell charged. The screening part includes a correction of +0.06 eV for its periodic images, with the electrons' permittivity of 19.3 to 30.3 that our DFT code gives in r²SCAN.", "Counted from the valence band's top, as the known error's measurements of such crystals are too, a shift tells as much of that top as of the atom's charge. Counted from the Fermi level, as most spectra are, the line would lie higher by up to that top's real distance from the conduction band. The top is r²SCAN's, whose error differs between kinds of state, so a small shift between two crystals with unlike tops may be the functional's.", "If the valence band's top is mainly of the p states of Te, spin–orbit coupling would raise it, and the shift with it, by tenths of an eV.", "The sites of Te are numbered as the structure lists them, and a value without a site is the mean over its atoms.", "A positive shift is a higher binding energy than the reference's. The initial-state part is from the level's depth in the ground state, and the screening part is positive where the hole is screened less well than in the reference. Satellites, vibrations and surfaces are left out.", "The level's depth is from the crystal's own cell, and the screening part from two runs of the supercell with the same settings, with the hole and without. There the hole's atom is a species of its own, and the others may have softer PAW files.", "The reference was calculated at its measured structure.", "The remaining notes are on the crystal's structure and ground state.", "The ground state's band edges weren't searched for again with spin–orbit coupling, so its gap with that may be too wide. The ground state's two gaps alone don't show whether spin–orbit coupling has inverted the bands.", "Without spin–orbit coupling, the gap in r²SCAN+rVV10 of a compound of Pb, Bi or Po can be far wider than the real one, as it is in PbTe and Bi₂Te₃.", "With spin–orbit coupling a gap in r²SCAN+rVV10 is usually too narrow, unless the bands are inverted, so it needn't be nearer the real one than the gap without."], "structure": {"cell": {"a": 8.737, "c": 31.327}, "sites": [["Bi", "18h", 0.1659, 0.8341, 0.7316], ["Sb", "6c", 0, 0, 0.3972], ["Te", "3a", 0, 0, 0], ["Te", "6c", 0, 0, 0.2126], ["Te", "9e", 0.5, 0, 0], ["Te", "18h", 0.162, 0.838, 0.5481]], "relaxed_in": "r²SCAN+rVV10", "starting_structure": "an ordered model of a disordered alloy, made by putting other elements into a structure from the Materials Project or the Crystallography Open Database and relaxing it with the learned potential PET-OMat"}, "values": {"binding_energy_from_the_valence_band_top_eV": 572.2, "binding_energy_shift_eV": -0.42, "initial_state_part_eV": -0.74, "screening_part_eV": 0.32, "binding_energy_from_the_valence_band_top_by_site_eV": {"Te1": 572.1, "Te2": 572.23, "Te3": 572.11, "Te4": 572.25}, "binding_energy_shift_by_site_eV": {"Te1": -0.52, "Te2": -0.39, "Te3": -0.51, "Te4": -0.37}, "initial_state_part_by_site_eV": {"Te1": -0.93, "Te2": -0.7, "Te3": -0.88, "Te4": -0.65}, "screening_part_by_site_eV": {"Te1": 0.4, "Te2": 0.31, "Te3": 0.37, "Te4": 0.28}, "counted_from": "the valence band's top", "reference_counted_from": "the Fermi level"}, "ground_state": {"method": "r²SCAN+rVV10", "program": "our DFT code", "energy_above_hull_meV_per_atom": 0, "magnetic_order": "none"}, "run_times": {"this_property": ["Our DFT code, r²SCAN DFPT permittivity and Born charges with their ground state (20 atoms, 4×4×4 k-mesh, further k-points of its own for the field's response): 7.1 min on 16 vCPUs (AMD EPYC).", "pydefect, image-charge correction: 2 s on 4 vCPUs (AMD EPYC).", "Its runs, timed or not, include those on its reference."]}}